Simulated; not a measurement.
{"formula": "TbNi2B2", "space_group": "C2/c", "property": "surface energy and work function", "of": {"face": "(1 0 1)", "termination": "NiB, with Tb at 0.21 Å beneath it as cut"}, "method": {"name": "r²SCAN on a slab", "program": "our DFT code", "known_error": "In our r²SCAN tests, work functions were 0.2 eV too low on average and up to 0.7 (37 faces of 16 crystals), and five elements' mean surface energies within 21% of measurement; compounds' are untested."}, "notes": ["The slab has no spin, so any moment that Ni would take up at the face is left out.", "The surface stress is rough: in our test on one face of a metal, it went from 0.8 to 1.9 N/m with the mesh and the thickness.", "The slab is bare and stoichiometric. A learned potential (PET-OMat) chose its cut and starting positions, from which r²SCAN relaxed it. A reconstruction may have been missed, and no other thickness was tried.", "The remaining notes are on the crystal's structure and ground state.", "Tb is calculated as trivalent, with its 4f electrons held in the core, so their moment and levels are left out. Its PAW file is pslibrary's, regenerated with an added f projector that was set by agreement with VASP."], "values": {"surface_energy_J_per_m2": 2.36, "work_function_eV": 3.84, "tensile_surface_stress_averaged_over_directions_N_per_m": 1.7, "outer_atoms_move_out_from_slab_middle_A": {"B": -0.07, "Ni": -0.1}}, "structure": {"cell": {"a": 8.383, "b": 5.29, "c": 6.795, "beta": 126.95}, "sites": [["Tb", "4e", 0, 0.1199, 0.25], ["Ni", "8f", 0.1248, 0.4056, 0.7001], ["B", "8f", 0.1711, 0.3258, 0.0265]], "relaxed_in": "r²SCAN", "starting_structure": "a measured one from the Crystallography Open Database", "slab": {"atoms": 70, "thickness_A": 11.7, "surface_cell": {"a": 5.29, "b": 13.6, "gamma": 90.0}}}, "ground_state": {"method": "r²SCAN", "program": "our DFT code", "energy_above_hull_meV_per_atom": 0, "magnetic_order_without_4f_moments": "none"}, "notes_on_the_results": {"notes": ["The cut breaks 22.2 Tb–Ni (2.96 to 3.32 Å), 16.7 Ni–B (2.01 to 2.05 Å), 11.1 Tb–B (2.70 to 2.81 Å), 8.3 Tb–Tb (3.63 to 3.73 Å) and 2.8 Ni–Ni (2.43 Å) bonds per nm², for the two new faces together."]}, "run_times": {"this_property": ["The learned potential PET-OMat, first guess at the structure, which DFT may not use (10 atoms): 10 s on 4 vCPUs (AMD EPYC).", "The learned potential PET-OMat, screening and relaxations of candidate slabs, 3 runs (at most 112 atoms): from 42 s (1 face) to 4.9 min (15 faces) on 16 vCPUs (AMD EPYC), summing to 6.8 min.", "Our DFT code, r²SCAN relaxation in a fixed cell, 3 runs (cell with vacuum): from 43 s (30 atoms, 48 k-points, 5 steps) to 2.6 min (60 atoms, 30 k-points, 8 steps) on 16 vCPUs (AMD EPYC), summing to 4.6 min.", "Our DFT code, r²SCAN single point, 6 runs: from 29 s (10 atoms, 1,584 k-points) to 1.7 min (60 atoms, 56 k-points, cell with vacuum) on 16 vCPUs (AMD EPYC), summing to 6.1 min.", "Together these used 4.7 vCPU-hours.", "These runs were for 3 cuts of its faces together."]}}